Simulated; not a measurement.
{"step": "AlH(N(CH3)3)* → Al(N(CH3)3)* + H*", "face": "CoAl(110)", "about": "Part of a network of reactions for the thermal atomic layer deposition of CoAl on itself. The slab was cut from the crystal at rev-vdW-DF2's lattice (a = 2.839 Å), and is 6.2 Å thick, with its lowest 50% of atoms held and Al and Co outermost. It's the face that NiAl and RhAl have lowest in rev-vdW-DF2, and its surface energy is 5% above that of CoAl's own lowest, (210), at the middle of the film's range of chemical potentials. In rev-vdW-DF2's tests of this slab with Cl, CO and an adatom, a finer k-mesh than the energies' moved an energy of adsorption by up to 0.02 eV (0.8%), a wider cell (where the site was the same) by 0.006 eV (0.3%), and more held layers by 0.04 eV (1.9%), where the percentages are of those energies' mean size. The clean slab has no moment in rev-vdW-DF2, but r²SCAN+rVV10 has a magnetic state that is 41 meV an atom lower, which isn't used.", "method": "Plane-wave PAW DFT in our DFT code. rev-vdW-DF2 made the structures and vibrations, from starts that learned potentials proposed, and r²SCAN+rVV10, optB88-vdW and RPBE are single points on those structures. optB88-vdW is close kin to rev-vdW-DF2, so their agreement shows little, and RPBE has no dispersion, so it binds large fragments too weakly. A star marks what is adsorbed. Each fragment is alone in its cell on a clean face, where a film that grows is crowded and rough. Energies are electronic, with no zero-point energy unless they say so. The slab is Al32Co32, with its lowest 32 atoms held, in a cell of 0.91 nm² by 25 Å, with a dipole correction. Its k-mesh is 2×2 shifted for structures and 3×3 shifted for energies, which are extrapolated from a Gaussian smearing of 0.2 eV. Each energy had a search for lower electronic states. rev-vdW-DF2's also tested for a magnet, and the other methods have spin only where it found one. Wavenumbers are with the slab held still, so by the reduced mass the stretch of a bond to one of its atoms is too low, by up to about half where that atom is much the lighter. Reactants and products are each at their lowest found, and apart, from runs that aren't among those timed here. Atoms count as bonded within 1.22 times the sum of their covalent radii plus 0.1 Å, and hollows of different stacking aren't told apart.", "search": "The learned potential PET-MAD began 18 scans and 40 guesses with the bonds half made, and refined the lowest, which it also tried at 24 other places. Another learned potential climbed from 32 copies of the lowest tops. DFT tried 2 of the lowest paths, and a lower one may exist. Moves between sites and conformers are taken to be faster than the step. One calculator jumped between all these structures, which is the likely cause of any warning on its trajectory's energy.", "known_errors": ["Against 15 barriers of small molecules on Ru, Rh, Ir and NiAl, derived from measurements (three are those of functionals that match molecular beams, one of them RPBE), the mean absolute error was 0.41 eV (46% of the mean size) in rev-vdW-DF2, 0.50 (55%) in r²SCAN+rVV10, 0.35 (39%) in optB88-vdW and 0.16 (18%) in RPBE. On average rev-vdW-DF2 put the 7 from the gas 0.56 eV (77%) too low, the 5 splittings on the surface 0.29 eV (31%) too low and the 3 recombinations 0.28 eV (22%) too high. In rev-vdW-DF2, 29 differences between them of over 0.2 eV (0.87 on average) were 58% off, and 86% had the right sign. So rev-vdW-DF2 missed our pass mark (0.2 eV and 25%, with differences under 50% off and 85% right in sign). RPBE met it. Trends between faces are barely tested. No measured case had a halogen, a precursor or a large ligand, or was on Mo or a silicide.", "In all 26 whole reactions that were checked against tabulated enthalpies (of metal halides, carbonyls and RuO₄), all four methods put the way from the gaseous precursor to the film too far uphill, by a mean 1.6 to 1.9 eV a molecule (47% to 57% of the mean size). Their spread doesn't show this error, and how it's shared among the steps is unknown.", "A random 162 steps were searched again on PET-MAD alone, about three times as hard and from another seed. In rev-vdW-DF2 its top was over 0.1 eV lower (about 14% of a typical barrier) in 24, and that much higher in 11. Only 10 of the lower ones were converged saddles that lead to the products, and those were at most 0.5 eV lower.", "As a test of the program alone, VASP made r²SCAN+rVV10 single points on the same structures for 1099 steps of smaller fragments without spin. Its barriers differed from our DFT code's by a mean 0.004 eV (0.6% of their mean size), and by at most 0.03."], "outcome": "The top is a saddle that was converged on DFT's forces, with a negative curvature along its mode. DFT relaxations from its two sides gave the structures before and after it. Those could stop at 0.05 eV/Å, so either may be a shelf and no true minimum.", "top_above_the_reactants_eV": {"rev-vdW-DF2": 0.03, "r²SCAN+rVV10": 0.05, "optB88-vdW": 0.04, "RPBE": 0.04, "range": "0.02 eV, of values near zero (0.02 eV without RPBE)"}, "reaction_energy_eV": {"rev-vdW-DF2": -0.25, "r²SCAN+rVV10": -0.23, "optB88-vdW": -0.22, "RPBE": -0.27, "range": "0.05 eV, 21% of their mean size (0.03 eV without RPBE)", "signs": "agree"}, "rates": {"about": "By transition-state theory, at kT/h over the highest in free energy of the top and the two sides, with no tunnelling, diffusion or count of equivalent paths. Where two fragments meet, a constant is per site, and is to be multiplied by both coverages. The adsorbate's atoms vibrate harmonically on a rigid slab, with imaginary modes and those under 50 cm⁻¹ raised to that, which understates the entropy of what is loosely bound.", "°C": [200, 300, 400], "forward": {"rev-vdW-DF2_zero_point_change_to_the_top_eV": -0.05, "rev-vdW-DF2_prefactor_over_the_top_at_300_°C_per_s": "1.2e+13", "log10_rate_constant_per_s": {"rev-vdW-DF2": [13.0, 13.1, 13.1], "r²SCAN+rVV10": [13.0, 13.0, 13.1], "optB88-vdW": [13.0, 13.1, 13.1], "RPBE": [13.0, 13.1, 13.1], "range": [0.0, 0.1, 0.0], "range_without_RPBE": [0.0, 0.1, 0.0]}}, "backward": {"rev-vdW-DF2_zero_point_change_to_the_top_eV": -0.03, "rev-vdW-DF2_prefactor_over_the_top_at_300_°C_per_s": "1.1e+13", "log10_rate_constant_per_s": {"rev-vdW-DF2": [10.1, 10.7, 11.1], "r²SCAN+rVV10": [10.2, 10.8, 11.2], "optB88-vdW": [10.4, 10.9, 11.3], "RPBE": [9.9, 10.6, 11.0], "range": [0.5, 0.3, 0.3], "range_without_RPBE": [0.3, 0.2, 0.2]}}}, "in_rev-vdW-DF2": {"apart": {"AlH(N(CH3)3)*": "Al to 2 Al and 2 Co; H to 1 Co", "Al(N(CH3)3)*": "Al to 2 Al and 2 Co", "H*": "H to 2 Co"}, "along_the_path": {"before": {"eV_against_the_top_on_the_structures_mesh": -0.03, "parting_Al1–H15_Å": 1.93, "bonded": "Al to 2 Al and 2 Co; H to 1 Co"}, "top": {"eV_against_the_top_on_the_structures_mesh": 0.0, "parting_Al1–H15_Å": 2.26, "bonded": "Al to 2 Al and 2 Co; H to 1 Co"}, "after": {"eV_against_the_top_on_the_structures_mesh": -0.19, "parting_Al1–H15_Å": 2.98, "bonded": "Al to 2 Al and 2 Co; H to 2 Co"}}, "at_the_top": {"bonds_to_the_slab_Å": {"Al1–Co(s)": [2.23, 2.27], "Al1–Al(s)": [2.69, 2.71], "H15–Co(s)": [1.54]}, "own_bonds_Å": {"Al1–N6": 2.02, "C2–N6": 1.49, "N6–C7": 1.49, "N6–C11": 1.49}, "bader_charge_e": 0.95, "bader_charges_e": {"Al1": 1.3, "C2": 0.27, "N6": -1.16, "C7": 0.28, "C11": 0.28}, "work_function_eV": {"clean": 5.0, "with_it": 2.5}, "d_band_centre_of_the_bonded_atoms_when_clean_eV": -0.72, "largest_move_of_a_slab_atom_Å": 0.14, "wavenumbers_cm-1": "407i 29 43 52 134 147 162 212 233 252 271 279 286 404 404 410 534 790 975 977 1036 1081 1083 1220 1223 1227 1393 1395 1425 1428 1431 1434 1453 1453 1460 1747 2922 2925 2930 3007 3009 3013 3033 3039 3040", "structure_Å": "Al1 0.00 0.00 1.60; C2 1.66 -0.30 3.91; H3 1.81 -1.32 3.55; H4 1.83 -0.25 5.00; H5 2.37 0.36 3.39; N6 0.27 0.14 3.60; C7 -0.71 -0.75 4.27; H8 -1.73 -0.42 4.03; H9 -0.58 -1.78 3.91; H10 -0.56 -0.72 5.37; C11 0.07 1.55 4.04; H12 0.19 1.63 5.13; H13 0.80 2.19 3.54; H14 -0.94 1.88 3.75; H15 1.46 1.70 1.25; Al(s) -1.69 1.23 -0.09; Al(s) 1.73 -1.19 -0.11; Co(s) 0.88 1.24 -0.09; Co(s) -0.79 -1.13 -0.15"}}, "run_times": ["a search for a fragment's poses with the learned potential PET-MAD (79 atoms): 249 s on 16 vCPUs (AMD EPYC).", "a search for a step's saddles with the learned potential PET-MAD (79 atoms): 971 s on 16 vCPUs (AMD EPYC).", "rev-vdW-DF2 search for a saddle and its ends in our DFT code, with the learned potential PET-MAD choosing the steps, 2 runs (79 atoms): 252 to 420 s each on 16 vCPUs (AMD EPYC, Intel Xeon).", "rev-vdW-DF2 relaxation of a slab in our DFT code (64 atoms): 17 s on 16 vCPUs (AMD EPYC).", "rev-vdW-DF2 single point on a slab in our DFT code, with a search for lower electronic states, 3 runs (64 to 79 atoms): 11 to 457 s each on 16 vCPUs (AMD EPYC).", "r²SCAN+rVV10 single point on a slab in our DFT code, with a search for lower electronic states, 2 runs (64 to 79 atoms): 66 to 118 s each on 16 vCPUs (AMD EPYC).", "optB88-vdW single point on a slab in our DFT code, with a search for lower electronic states, 2 runs (64 to 79 atoms): 23 to 47 s each on 16 vCPUs (AMD EPYC).", "RPBE single point on a slab in our DFT code, with a search for lower electronic states, 2 runs (64 to 79 atoms): 18 to 31 s each on 16 vCPUs (AMD EPYC).", "searches for saddles and their ends with a learned potential, and not DFT (79 atoms): 20 s on one shared H100.", "rev-vdW-DF2 force constants of an adsorbate by finite differences in our DFT code, 3 runs (79 atoms): 396 to 438 s each on 16 vCPUs (AMD EPYC)."]}